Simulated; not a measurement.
{"formula": "Ca3CuGa3Sn2", "space_group": "P-62m", "property": "electric field gradients and quadrupole couplings", "method": {"name": "r²SCAN", "program": "dft", "known_error": "In our tests on 74 crystals, 83 quadrupole couplings of various elements lay typically 10% from the measured ones, and within 25% four times in five, though small ones can be far off."}, "notes": ["The gradients are for atoms at rest. Vzz is the tensor's principal value of largest size. A coupling is the size of eQVzz/h, for the isotope's tabulated quadrupole moment Q (Stone, IAEA, INDC(NDS)-0833, 2021).", "Spin–orbit coupling is left out, which can move the gradients at and beside Sn. In our tests it moved some heavy elements' by next to nothing, and Bi's in Bi₂Se₃ by over half."], "caution": "Some of these results are doubtful; see the notes after them.", "structure": {"cell": {"a": 7.276, "c": 4.44}, "sites": [["Ca", "3f", 0.4007, 0, 0], ["Cu", "1a", 0, 0, 0], ["Ga", "3g", 0.7766, 0, 0.5], ["Sn", "2d", "1/3", "2/3", 0.5]], "relaxed_in": "r²SCAN", "starting_structure": "a guess, made by putting other elements into a known structure and scaling its cell"}, "values": {"sites": {"Ca": {"Vzz_1e21_V_per_m2": -1.19, "asymmetry": 0.57, "isotope": "43Ca", "quadrupole_coupling_size_MHz": 1.17, "highest_NQR_line_MHz": 0.243}, "Cu": {"Vzz_1e21_V_per_m2": 0.06, "asymmetry": 0.0, "Vzz_axis": "along c", "isotope": "63Cu", "quadrupole_coupling_size_MHz": 0.316, "highest_NQR_line_MHz": 0.158}, "Ga": {"Vzz_1e21_V_per_m2": -4.2, "asymmetry": 0.33, "isotope": "69Ga", "quadrupole_coupling_size_MHz": 17.3, "highest_NQR_line_MHz": 8.83}, "Sn": {"Vzz_1e21_V_per_m2": -25.9, "asymmetry": 0.0}}}, "ground_state": {"method": "r²SCAN", "program": "dft", "energy_above_hull_meV_per_atom": 94, "magnetic_order": "none"}, "notes_on_the_results": {"notes": ["At Cu, a coarser mesh of k-points changes the gradient by 28%.", "By Löwdin's projections, Cu's d orbitals hold 9.70 electrons, and dxy + dx²−y² − (dxz + dyz)/2 − dz² is +0.06, with z along the axis of Vzz. These counts move charge from anions to cations, so they compare only between sites with like neighbours, and to about 0.03 electron. A positive imbalance makes Vzz more positive, but uneven p orbitals, which aren't counted, often outweigh it.", "At Ca, Ga and Sn, a coarser mesh of k-points may change the gradient by up to a quarter, or by 0.04 × 10²¹ V/m² where it is small."]}, "run_times": {"this_property": ["r²SCAN single point with electric field gradients (9 atoms, 2,299 k-points): 25 s on 16 vCPUs (AMD EPYC).", "r²SCAN single point with electric field gradients (9 atoms, 1,134 k-points): 50 s on 4 vCPUs (Intel Xeon).", "r²SCAN single point (9 atoms, 539 k-points): 32 s on 4 vCPUs (AMD EPYC).", "Together these used 12 vCPU-minutes."]}}